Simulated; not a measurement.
{"formula": "WNi5Rh6", "space_group": "C2/m", "property": "orbital make-up of the electronic states", "method": {"name": "r²SCAN, with Löwdin's projections of the states", "program": "our DFT code", "known_error": "In our tests on 61 crystals, our DFT code and VASP agreed within 0.05 eV on a centre and 1 point on a share nine times in ten, but another choice of orbitals often changes a share by 10 to 60% of itself, and typically moves a centre by 0.1 eV, or by 0.3 for an early metal's d and 0.7 for a metal's p."}, "notes": ["Our DFT code projects the states on free atoms' orbitals, made orthogonal by Löwdin's method, and our own script averages over energy, so counts and shares are approximate.", "A shell's centre is the mean energy of the middle 80% of its filled states, over all its element's atoms, and its marks are the means around their 10% and 90% points. Its count includes its share of the bonds, so a formally empty shell has one too.", "Energies are from the Fermi level, and states are counted down to −12 eV, or −17 for W 5d. A shell may have gaps between its marks, so its centre is a mean and needn't be a level. Weight in a distant band can pull a mark far out, and the centre too.", "Densities of states are of both spins, and are converged to about 5%, except beside narrow peaks and in dips. Those at the Fermi level are averaged over about 0.1 eV, so beside a steep edge they take in its tail.", "The rest of the states lies in shells that aren't named, such as most elements' outer s, or in no orbital, as between the atoms. Most metals' empty p shells aren't projected on, so their neighbours' counts and shares take in part of that weight.", "These states are calculated without spin–orbit coupling, which would split W 5d.", "The remaining notes are on the crystal's structure and ground state.", "r²SCAN can give a metal moments that are too large, or that the real one lacks, and can choose the wrong order."], "structure": {"cell": {"a": 12.848, "b": 5.334, "c": 4.47, "beta": 92.87}, "sites": [["W", "2a", 0, 0, 0], ["Ni", "2b", 0, 0.5, 0], ["Ni", "4i", 0.1651, 0, 0.6586], ["Ni", "4i", 0.3327, 0, 0.3356], ["Rh", "4h", 0, 0.2546, 0.5], ["Rh", "8j", 0.1667, 0.252, 0.1622]], "relaxed_in": "r²SCAN", "starting_structure": "a calculated one from the Alexandria database"}, "values": {"filled_shells": {"W 5d": {"electrons_per_atom": 4.7, "centre_eV": -3.69, "lower_mark_eV": -5.7, "upper_mark_eV": -1.0}, "Ni 3d": {"electrons_per_atom": 8.7, "centre_eV": -2.13, "lower_mark_eV": -4.2, "upper_mark_eV": -0.6}, "Rh 4d": {"electrons_per_atom": 8.3, "centre_eV": -3.04, "lower_mark_eV": -5.3, "upper_mark_eV": -0.7}}, "states_at_the_fermi_level_per_eV_per_atom": 1.08, "mean_states_per_eV_per_atom_in_ranges_from_the_fermi_level": {"−1.5 to 0 eV": 1.6, "−0.3 to 0 eV": 1.21, "0 to 0.3 eV": 1.04, "0 to 1.5 eV": 0.78}, "shares_at_the_fermi_level_percent": {"Ni 3d": 46, "Rh 4d": 41, "W 5d": 5, "the rest": 9}, "states_at_the_fermi_level_per_eV_per_atom_of_its_element": {"W 5d": 0.58, "Ni 3d": 1.18, "Rh 4d": 0.89}}, "ground_state": {"method": "r²SCAN", "program": "our DFT code", "energy_above_hull_meV_per_atom": 79, "magnetic_order": "ferromagnetic"}, "notes_on_the_results": {"notes": ["Within 1.5 eV of the Fermi level the density of states, per eV and atom and averaged over about 0.1 eV, is highest (2.01) at −1.45 eV. Within 1.5 eV of the Fermi level it is lowest (0.55) at the upper end of that range."]}, "run_times": {"this_property": ["Our DFT code, r²SCAN single point with density of states (12 atoms, 392 k-points, 2,535-point k-mesh for the density of states, spin-polarised): 4.1 min on 16 vCPUs (Intel Xeon)."]}}